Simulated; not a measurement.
{"formula": "CaAg2O4", "space_group": "Pbcm", "property": "electric field gradients and quadrupole couplings", "method": {"name": "r²SCAN", "program": "dft", "known_error": "In our tests on 74 crystals, 83 quadrupole couplings of various elements lay typically 10% from the measured ones, and within 25% four times in five, though small ones can be far off."}, "notes": ["The gradients are for atoms at rest. Vzz is the tensor's principal value of largest size. A coupling is the size of eQVzz/h, for the isotope's tabulated quadrupole moment Q (Stone, IAEA, INDC(NDS)-0833, 2021). A site's number counts its element's sites in the structure's order.", "The remaining notes are on the crystal's structure and ground state.", "In our tests on oxides and fluorides of Cu or Ag that is beyond divalent, the gap in r²SCAN was typically 45 to 65% narrower than HSE06's, which may itself be too wide."], "caution": "Some of these results are doubtful; see the notes after them.", "structure": {"cell": {"a": 3.419, "b": 10.872, "c": 9.808}, "sites": [["Ag", "8e", 0.1497, 0.1139, 0.0697], ["Ca", "4d", 0.3802, 0.8505, 0.25], ["O", "4c", 0.4857, 0.25, 0], ["O", "4d", 0.123, 0.2001, 0.25], ["O", "8e", 0.1366, 0.0432, 0.6181]], "relaxed_in": "r²SCAN", "starting_structure": "a calculated one from the Materials Project"}, "values": {"sites": {"Ag": {"Vzz_1e21_V_per_m2": -4.89, "asymmetry": 0.77}, "Ca": {"Vzz_1e21_V_per_m2": -2.78, "asymmetry": 0.67, "isotope": "43Ca", "quadrupole_coupling_size_MHz": 2.74, "highest_NQR_line_MHz": 0.56}, "O1": {"Vzz_1e21_V_per_m2": -14.4, "asymmetry": 0.39, "Vzz_axis": "at 88° to its shortest bond (to Ag)", "isotope": "17O", "quadrupole_coupling_size_MHz": 8.92, "highest_NQR_line_MHz": 2.6}, "O2": {"Vzz_1e21_V_per_m2": -12.3, "asymmetry": 0.87, "Vzz_axis": "at 87° to its shortest bond (to Ag)", "isotope": "17O", "quadrupole_coupling_size_MHz": 7.63, "highest_NQR_line_MHz": 2.06}, "O3": {"Vzz_1e21_V_per_m2": -11.8, "asymmetry": 0.39, "Vzz_axis": "at 89° to its shortest bond (to Ag)", "isotope": "17O", "quadrupole_coupling_size_MHz": 7.3, "highest_NQR_line_MHz": 2.13}}}, "ground_state": {"method": "r²SCAN", "program": "dft", "energy_above_hull_meV_per_atom": 44, "magnetic_order": "none"}, "notes_on_the_results": {"notes": ["By Löwdin's projections, O1's p orbital along the axis of Vzz holds 1.87 electrons, and the two across it 1.54 each on average; O2's p orbital along the axis of Vzz holds 1.86 electrons, and the two across it 1.57 each on average; O3's p orbital along the axis of Vzz holds 1.86 electrons, and the two across it 1.55 each on average. These counts move charge from anions to cations, so they compare only between sites with like neighbours, and to about 0.03 electron. In our tests such counts followed large changes of a gradient, but not always those of about 10%.", "Where the asymmetry is near 1, Vzz's sign and axis say little.", "The remaining notes are on the crystal's structure and ground state.", "The crystal lies 44 meV per atom above another structure of this formula, one from the Materials Project in space group I4_1/a."]}, "run_times": {"this_property": ["r²SCAN single point with electric field gradients (28 atoms, 108 k-points): 7 s on 16 vCPUs (AMD EPYC).", "r²SCAN single point (28 atoms, 108 k-points): 11 s on 16 vCPUs (AMD EPYC).", "Together these used 4.8 vCPU-minutes."]}}